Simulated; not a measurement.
{"formula": "CuCdSnO4", "space_group": "Imma", "property": "Mössbauer parameters", "of": {"nucleus": "119Sn"}, "method": {"name": "r²SCAN", "program": "dft", "known_error": "In our tests its isomer shifts missed 27 measured ones by 0.12 mm/s on average, and its splittings were typically a quarter off, and too large for tin(II)."}, "notes": ["The parameters are for atoms at rest. Velocities are for the γ ray of 23.87 keV. They are calculated without the U, on the structure and in the magnetic order that r²SCAN+U gave. The splitting has the sign of eQVzz, for the excited level's tabulated quadrupole moment Q of −132 mb (Stone, IAEA, INDC(NDS)-0833, 2021).", "The hyperfine field rests on the calculated magnetic order, leaves out its orbital and dipolar parts, and isn't given as a value. At Sb in Pd₂MnSb it was 15% too large (Phys. Rev. C 13, OSTI 7362589).", "The isomer shift is against CaSnO₃ or SnO₂, from the density at the nucleus by a straight line that is fitted to the measured shifts of 27 sites. How well it ranks similar crystals hasn't been tested.", "Spin–orbit coupling is left out, which can move the gradients at and beside Sn. In our tests it moved some heavy elements' by next to nothing, and Bi's in Bi₂Se₃ by over half.", "The gradients are those of the magnetic state, whose order, uneven filling of the orbitals or slight distortion can give a site a gradient or an asymmetry that the structure's symmetry forbids.", "The remaining notes are on the crystal's structure and ground state.", "In our tests on ten oxides and oxychlorides of divalent Cu, the gap in r²SCAN with a U missed measured ones by 0.4 eV on average, and was from 1.0 too narrow to 0.4 too wide.", "r²SCAN+U can choose the wrong magnetic order, or give one to a crystal that really has none."], "caution": "The crystal's structure or ground state is in some doubt; see the notes after the results.", "values": {"sites": {"Sn": {"isomer_shift_mm_per_s": 0.23, "quadrupole_splitting_mm_per_s": 0.53, "Vzz_1e21_V_per_m2": -6.27, "asymmetry": 0.41, "Vzz_axis": "along b", "contact_hyperfine_field_T": null}}}, "structure": {"cell": {"a": 5.939, "b": 6.261, "c": 9.612}, "sites": [["Cu", "4c", 0.25, 0.25, 0.25], ["Cd", "4e", 0, 0.25, 0.6576], ["Sn", "4a", 0, 0, 0], ["O", "8h", 0, 0.0406, 0.216], ["O", "8i", 0.227, 0.25, 0.9917]], "relaxed_in": "r²SCAN+U (U = 3 eV on Cu)", "starting_structure": "a calculated one from the Alexandria database"}, "ground_state": {"method": "r²SCAN+U", "program": "dft", "energy_above_hull_meV_per_atom": 21, "magnetic_order": "antiferromagnetic"}, "notes_on_the_results": {"notes": ["At Sn the calculation gives a contact hyperfine field of size 1.8 T.", "By Löwdin's projections, Sn's valence shell holds 0.85 s and 1.52 p electrons, of which the p orbital along the axis of Vzz holds 0.50 electrons, and the two across it 0.51 each on average. These counts move charge from anions to cations, so they compare only between sites with like neighbours, and to about 0.03 electron. In our tests an imbalance of under 0.2 electron followed the gradient poorly. In a few test crystals an s electron was worth about +3.6 mm/s of shift, and a p electron −0.4.", "The remaining notes are on the crystal's structure and ground state.", "The electrons with a U may settle in several states, and this is the lowest that a search found in this cell."]}, "run_times": {"this_property": ["r²SCAN single point, 3 runs (28 atoms, spin-polarised): from 30 s (30 k-points) to 2.3 min (120 k-points) on 16 vCPUs (Intel Xeon), summing to 4.3 min.", "r²SCAN single point with electric field gradients (28 atoms, 120 k-points, spin-polarised): 85 s on 16 vCPUs (Intel Xeon).", "Together these used 92 vCPU-minutes."]}}